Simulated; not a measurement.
{"material": "amorphous SiO₂/largely crystalline HfO₂ with an oxide layer of U, at 3.6×10¹⁴ cations/cm²", "family": "thinner and thicker dipole layers between amorphous silica and largely crystalline hafnia", "design": {"dopant": "U", "codopant": null, "share": 50, "cations": 4}, "added_cations_1e14_per_cm2": {"U": 3.63}, "method": "Learned potentials made this structure. NEP89 quenched the two films, and PET-MAD relaxed them, and then, with every mass set to 25 u, melted the middle of the stack at 5000 K, held it at 3200 K for 4.5 ps, cooled it to 1400 K in 9 ps and then to 100 K, and relaxed it. r²SCAN at 500 eV (PAW, Γ point, dipole correction) then relaxed it for up to 12 steps, towards 0.12 eV/Å. Atoms tagged 0 stayed where the potentials put them, and those tagged 2 moved as one body. The undoped stacks' and crystalline oxides' values were calculated beforehand in the DFT code, with the same PAW files. A threshold shift is the vacuum step of a blank, which is the same stack with a layer of HfO₂, less this stack's. The blank's layer has as many cations as this one. What HSE06 adds to the blank is taken from a blank with eight. No cell was tested for whether bonds still join the silica to the hafnia.", "check_against_measurements": "At this dose the method failed its check. With La, Al and Y, mean shifts from the blank were 0.165 V off, where predicting no shift gives 0.166, though the three came out in the measured order. From the stack with no layer, which wasn't the check's zero, they were 0.05 V off. The measured values were interpolated or scaled from other doses, and the other elements and quantities are unchecked at this one. No measured shift was compared for U.", "limits": "There is no silicon channel, gate metal or fixed charge, and the layer was put at the interface by hand. The potentials have no explicit long-range electrostatics. PET-MAD's energies favour large dipoles more than r²SCAN's do, so it probably exaggerates differences between layers. The slab's free faces can set its gap. The melt's height is fixed by an assumed volume for each oxide, which the added thickness mostly repeats.", "note": "This is one small glass. Its step scatters from glass to glass by 0.6 to 1.2 V, depending on the layer, so only the mean of many is a prediction. A state's shares are as the DFT code divides it among the atoms, and another division would give other shares.", "zero_of_the_shifts": "The blank only adds HfO₂ to HfO₂, which should shift nothing, yet its vacuum step lies 0.21 ± 0.05 V from that of the stack with no layer, for an unknown cause. So the zero of these shifts is unsure by about that much, and those from the blank were mostly more negative than the measured ones.", "threshold_shift_of_all_cells_V": {"mean": -0.295, "standard_error": 0.068, "cells": 122, "mean_from_the_stack_with_no_layer": -0.094}, "r2SCAN": {"vacuum_step_hafnia_less_silica_eV": -1.3, "slab_gap_eV": 1.752, "highest_filled_state_shares": {"Si": 0.0, "O": 0.86, "Hf": 0.03, "U": 0.11}, "lowest_empty_state_shares": {"Si": 0.0, "O": 0.13, "Hf": 0.01, "U": 0.86}, "threshold_shift_V": 0.698, "largest_force_left_eV_per_angstrom": 0.241, "dopants": {"U": {"effective_coordination_number": 4.52, "oxygen_bond_angstrom": 2.025, "share_of_its_oxygens_on_Si": 0.11, "share_of_its_oxygens_on_Hf": 0.63}}, "Si_O_Si_bridges": 44, "oxygens_on_one_Si": 8, "O_O_bonds": 0}, "structure_from_the_learned_potentials": {"cell_angstrom": [10.5, 10.5, 28.0], "elements": "Si Si O O O O O Si O O Si O O O Si O O O Si O O Si Si O O O O Si O O O O Si O Si O Si O Si O O O O O Si O Si Si Si O O Si Si O O O O O O Si O O O O O Si O Si Si O Si O O O O Hf O Hf Hf Hf O O O O O O Hf Hf Hf O O O Hf Hf Hf O O O O O Hf O O O O Hf Hf O O Hf O Hf O O O Hf Hf O O O Hf Hf O O Hf O Hf Hf O Hf O Hf O O O O O O O O O O O O O O O U U O O U O O O O O O U O", "tags": "0001110101000000110010010001101100011110110111111000000001011011000101102221221221121121121221121121222211112222121212121211112221221111111122221111111111111111", "positions_angstrom": [[7.484, 8.54, 6.051], [7.099, 0.85, 6.04], [1.597, 6.34, 5.709], [10.086, 2.045, 15.437], [1.703, 5.926, 19.27], [7.998, 0.311, 11.548], [4.735, 9.194, 8.718], [0.682, 9.477, 13.217], [6.748, 2.186, 5.173], [9.854, 2.041, 11.078], [2.865, 2.581, 6.176], [6.34, 3.605, 7.284], [8.898, 7.745, 6.098], [1.711, 3.65, 5.739], [1.023, 4.974, 6.35], [5.766, 0.5, 6.94], [3.346, 6.629, 11.417], [7.485, 5.013, 11.829], [5.43, 6.338, 5.815], [4.28, 2.982, 5.536], [6.562, 2.504, 11.073], [6.027, 9.98, 8.19], [9.657, 0.68, 7.87], [9.938, 4.584, 9.808], [5.428, 6.012, 7.43], [2.886, 7.628, 7.666], [1.308, 4.886, 7.952], [3.47, 5.006, 11.298], [0.918, 6.754, 10.53], [9.919, 5.189, 6.159], [6.569, 0.435, 9.375], [7.288, 7.794, 12.302], [6.574, 5.019, 8.067], [10.076, 2.051, 8.664], [5.82, 3.424, 5.743], [1.525, 3.012, 9.892], [6.568, 0.885, 10.922], [2.476, 4.377, 12.409], [2.121, 7.66, 11.162], [6.456, 7.503, 5.385], [4.934, 4.478, 11.699], [8.785, 6.821, 10.323], [7.07, 8.876, 7.599], [1.788, 8.476, 12.528], [6.365, 4.128, 11.088], [6.418, 4.711, 9.59], [8.204, 6.474, 11.811], [1.021, 1.267, 15.402], [9.506, 0.433, 10.893], [3.097, 2.569, 7.776], [2.08, 8.963, 5.58], [1.762, 10.338, 6.41], [2.645, 7.499, 6.061], [8.332, 1.097, 7.06], [2.472, 10.2, 7.854], [7.482, 9.965, 5.24], [10.321, 6.966, 8.109], [2.537, 8.759, 10.051], [4.007, 6.961, 5.372], [10.16, 6.25, 9.653], [5.555, 10.482, 11.784], [2.395, 1.121, 5.655], [9.507, 10.34, 9.326], [3.363, 4.649, 9.681], [0.201, 0.15, 6.74], [9.241, 6.435, 6.988], [7.943, 5.784, 7.68], [10.414, 3.015, 9.892], [3.154, 8.936, 8.588], [10.405, 10.063, 11.897], [2.368, 3.78, 8.754], [5.884, 4.93, 5.087], [5.68, 4.139, 20.896], [5.682, 7.64, 20.89], [8.207, 0.646, 21.091], [8.235, 5.861, 17.487], [8.204, 7.644, 21.087], [4.423, 0.639, 22.474], [0.384, 0.663, 18.729], [9.673, 4.142, 22.486], [2.953, 7.636, 21.081], [9.703, 5.882, 18.937], [6.89, 9.314, 19.305], [0.433, 0.652, 20.892], [7.174, 0.464, 17.321], [0.717, 5.353, 14.678], [4.425, 4.138, 22.479], [2.953, 9.496, 17.27], [9.831, 6.714, 14.683], [5.713, 2.392, 22.854], [3.453, 5.466, 15.432], [0.429, 4.14, 20.903], [9.673, 7.643, 22.474], [2.914, 5.611, 17.519], [5.559, 4.249, 18.721], [3.274, 2.385, 22.908], [9.635, 9.213, 18.87], [1.338, 4.444, 17.222], [0.465, 9.394, 22.837], [6.176, 0.457, 14.336], [1.842, 9.39, 21.369], [0.431, 7.638, 20.892], [2.957, 0.643, 21.083], [3.274, 9.388, 22.895], [6.532, 2.442, 19.217], [5.84, 0.53, 18.825], [0.158, 4.0, 18.704], [1.689, 9.493, 19.122], [8.524, 5.898, 22.907], [9.677, 0.644, 22.477], [5.684, 0.65, 20.894], [1.837, 2.39, 21.382], [6.334, 5.065, 17.023], [5.713, 9.391, 22.841], [4.345, 1.22, 17.699], [7.089, 5.892, 21.379], [2.284, 4.274, 14.382], [8.205, 4.143, 21.099], [4.031, 3.852, 17.553], [3.275, 5.892, 22.905], [5.574, 7.594, 18.8], [7.092, 9.394, 21.378], [6.95, 5.877, 19.267], [9.601, 0.263, 16.951], [8.521, 2.141, 16.758], [1.448, 2.342, 19.26], [4.422, 7.637, 22.469], [1.837, 5.887, 21.381], [8.526, 9.393, 22.906], [0.478, 7.538, 18.707], [0.464, 5.894, 22.853], [7.089, 2.394, 21.384], [2.024, 7.664, 17.266], [8.07, 6.173, 15.444], [7.059, 7.655, 17.374], [9.018, 4.056, 17.218], [4.359, 5.958, 19.018], [5.995, 5.282, 14.02], [5.331, 8.089, 14.207], [4.64, 7.309, 16.825], [8.525, 2.392, 22.913], [5.713, 5.891, 22.846], [0.465, 2.389, 22.856], [2.954, 4.139, 21.096], [3.8, 10.383, 15.682], [4.455, 9.32, 18.596], [1.183, 0.228, 14.142], [5.604, 6.333, 15.383], [6.624, 9.438, 13.384], [9.416, 6.346, 12.824], [1.492, 0.513, 16.87], [4.612, 1.877, 15.802], [7.808, 9.074, 15.224], [2.174, 2.405, 15.196], [9.745, 7.445, 16.933], [4.481, 2.942, 14.309], [6.55, 2.548, 16.18], [10.314, 8.593, 14.23], [8.407, 9.218, 17.158], [9.488, 2.153, 18.613]]}, "structure_after_r2SCAN": {"cell_angstrom": [10.5, 10.5, 28.0], "elements": "Si Si O O O O O Si O O Si O O O Si O O O Si O O Si Si O O O O Si O O O O Si O Si O Si O Si O O O O O Si O Si Si Si O O Si Si O O O O O O Si O O O O O Si O Si Si O Si O O O O Hf O Hf Hf Hf O O O O O O Hf Hf Hf O O O Hf Hf Hf O O O O O Hf O O O O Hf Hf O O Hf O Hf O O O Hf Hf O O O Hf Hf O O Hf O Hf Hf O Hf O Hf O O O O O O O O O O O O O O O U U O O U O O O O O O U O", "tags": "0001110101000000110010010001101100011110110111111000000001011011000101102221221221121121121221121121222211112222121212121211112221221111111122221111111111111111", "positions_angstrom": [[7.484, 8.54, 6.051], [7.099, 0.85, 6.04], [1.597, 6.34, 5.709], [10.393, 1.786, 15.391], [2.014, 5.495, 19.016], [8.046, 0.241, 11.517], [4.735, 9.194, 8.718], [0.734, 9.344, 13.132], [6.748, 2.186, 5.173], [9.91, 1.971, 11.088], [2.865, 2.581, 6.176], [6.34, 3.605, 7.284], [8.898, 7.745, 6.098], [1.711, 3.65, 5.739], [1.023, 4.974, 6.35], [5.766, 0.5, 6.94], [3.411, 6.53, 11.394], [7.624, 4.964, 11.758], [5.43, 6.338, 5.815], [4.28, 2.982, 5.536], [6.692, 2.478, 11.057], [6.027, 9.98, 8.19], [9.657, 0.68, 7.87], [9.93, 4.538, 9.796], [5.428, 6.012, 7.43], [2.886, 7.628, 7.666], [1.308, 4.886, 7.952], [3.561, 4.909, 11.285], [0.989, 6.62, 10.459], [9.919, 5.189, 6.159], [6.576, 0.418, 9.38], [7.328, 7.738, 12.177], [6.574, 5.019, 8.067], [10.076, 2.051, 8.664], [5.82, 3.424, 5.743], [1.533, 3.0, 9.893], [6.633, 0.867, 10.922], [2.628, 4.226, 12.42], [2.169, 7.527, 11.106], [6.456, 7.503, 5.385], [5.028, 4.394, 11.677], [8.818, 6.816, 10.221], [7.07, 8.876, 7.599], [1.77, 8.256, 12.5], [6.466, 4.094, 11.065], [6.44, 4.702, 9.584], [8.268, 6.461, 11.708], [1.317, 0.998, 15.273], [9.557, 0.371, 10.871], [3.097, 2.569, 7.776], [2.08, 8.963, 5.58], [1.762, 10.338, 6.41], [2.645, 7.499, 6.061], [8.332, 1.097, 7.06], [2.472, 10.2, 7.854], [7.482, 9.965, 5.24], [10.321, 6.966, 8.109], [2.563, 8.698, 10.059], [4.007, 6.961, 5.372], [10.191, 6.194, 9.608], [5.606, 10.511, 11.832], [2.395, 1.121, 5.655], [9.531, 10.313, 9.301], [3.413, 4.581, 9.671], [0.201, 0.15, 6.74], [9.241, 6.435, 6.988], [7.943, 5.784, 7.68], [10.426, 2.982, 9.907], [3.154, 8.936, 8.588], [10.45, 9.95, 11.833], [2.372, 3.767, 8.75], [5.884, 4.93, 5.087], [6.061, 3.741, 20.642], [6.064, 7.242, 20.635], [8.589, 0.248, 20.836], [8.559, 5.536, 17.226], [8.586, 7.246, 20.833], [4.805, 0.241, 22.219], [0.756, 0.296, 18.499], [10.054, 3.744, 22.231], [3.335, 7.238, 20.826], [10.053, 5.551, 18.654], [7.304, 8.977, 19.007], [0.814, 0.254, 20.638], [7.406, 0.108, 17.014], [0.96, 5.256, 14.528], [4.806, 3.739, 22.225], [3.388, 9.081, 17.139], [10.057, 6.583, 14.477], [6.095, 1.993, 22.599], [3.771, 5.315, 15.292], [0.81, 3.742, 20.648], [10.055, 7.245, 22.22], [3.25, 5.293, 17.333], [5.998, 3.777, 18.315], [3.655, 1.987, 22.654], [10.014, 8.901, 18.645], [1.69, 4.094, 16.896], [0.846, 8.996, 22.582], [6.535, 0.479, 14.326], [2.223, 8.992, 21.115], [0.812, 7.24, 20.637], [3.339, 0.244, 20.829], [3.656, 8.989, 22.64], [6.972, 2.015, 19.033], [6.144, 0.166, 18.621], [0.542, 3.666, 18.445], [2.073, 9.133, 18.884], [8.905, 5.5, 22.653], [10.058, 0.245, 22.223], [6.065, 0.252, 20.64], [2.219, 1.992, 21.128], [6.472, 5.026, 16.7], [6.094, 8.992, 22.587], [4.556, 0.858, 17.646], [7.471, 5.494, 21.124], [2.486, 4.098, 14.388], [8.586, 3.745, 20.845], [4.317, 3.45, 17.309], [3.656, 5.494, 22.651], [5.873, 7.184, 18.581], [7.473, 8.996, 21.123], [7.309, 5.438, 18.976], [9.825, -0.105, 16.705], [8.767, 1.82, 16.683], [1.803, 1.985, 18.986], [4.803, 7.239, 22.214], [2.218, 5.489, 21.127], [8.907, 8.995, 22.651], [0.79, 7.196, 18.483], [0.845, 5.496, 22.599], [7.471, 1.995, 21.13], [2.303, 7.297, 17.084], [8.384, 5.851, 15.212], [7.374, 7.334, 17.181], [9.292, 3.716, 17.058], [4.727, 5.546, 18.739], [6.147, 5.34, 13.76], [5.277, 7.986, 13.922], [4.834, 7.345, 16.686], [8.907, 1.994, 22.658], [6.094, 5.493, 22.591], [0.847, 1.991, 22.602], [3.335, 3.74, 20.842], [4.178, 10.146, 15.55], [4.797, 8.97, 18.582], [1.432, 0.058, 13.95], [5.876, 6.367, 15.163], [6.666, 9.376, 13.328], [9.558, 6.372, 12.638], [1.791, 0.13, 16.65], [4.795, 1.646, 15.767], [7.641, 8.635, 14.991], [2.491, 2.125, 15.073], [9.983, 7.184, 16.729], [4.815, 2.836, 14.392], [6.727, 2.471, 16.536], [10.322, 8.578, 14.217], [8.649, 8.904, 16.999], [9.844, 1.785, 18.404]]}, "run_times": ["melt and quench of 2 cells with the learned potential PET-MAD, 64 runs (160 atoms): 1,976 to 4,891 s each on 4 vCPUs (AMD EPYC, Intel Xeon).", "r²SCAN relaxation, 128 runs (160 atoms): 357 to 4,882 s each on 16 vCPUs (AMD EPYC, Intel Xeon).", "HSE06 single point, 4 runs (160 atoms): 571 to 777 s each on 16 vCPUs (AMD EPYC)."]}